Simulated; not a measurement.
{"formula": "Sr2Al2O5", "space_group": "Ima2", "property": "point defect", "of": {"defect": "interstitial O"}, "method": {"name": "HSE06 supercell at one k-point, with the atoms held where r²SCAN left them after a search in PBEsol, and corrected for its size", "program": "VASP 6.6.1, with our DFT code for the band gap and the permittivities, and pydefect 0.10.1 for the correction", "known_error": "This sort of defect wasn't checked systematically, but donors' levels deeper than 0.1 eV were 0.3 eV from measured ones on average, and anion vacancies' 0.5 eV; it binds localised holes less deeply than our study in r²SCAN, by up to 2 eV in the widest gaps."}, "notes": ["Charges from 0 to −2 were calculated, in a supercell of 90 atoms whose images lie 11.4 Å apart. There, at one mean-value k-point, away from Γ, VASP relaxed eight defect structures with PBEsol, and then, with r²SCAN, the best at each charge that the defect held. A relaxation stops, often at its first step in the second functional, once it is predicted to gain under 4 meV more in the first or 8 meV in the second, and that gain is counted. One that runs out of steps may have up to 50 meV left. The size correction (after Kumagai and Oba) uses a static permittivity of 11 to 21 by axis.", "Each charge's spin was chosen at a k-point that splits degenerate levels, and in PBEsol unless another came close there, so a higher one may be the true one. Only its likeliest places were calculated, so a lower one may have been missed. Only the nearest neighbours are listed, so longer bonds may be left out.", "The remaining notes are on the crystal's structure and ground state.", "The gap in r²SCAN is typically 20 to 30% too narrow, by our tests."], "caution": "Some of these results are doubtful; see the notes after them.", "structure": {"cell": {"a": 14.867, "b": 5.547, "c": 5.423}, "sites": [["Sr", "8c", 0.1116, 0.0122, 0], ["Al", "4a", 0, 0, 0.4963], ["Al", "4b", 0.25, 0.572, 0.0237], ["O", "4b", 0.25, 0.6739, 0.33], ["O", "8c", 0.0072, 0.7478, 0.2474], ["O", "8c", 0.1414, 0.0489, 0.4858]], "relaxed_in": "r²SCAN", "starting_structure": "a calculated one from the Alexandria database"}, "values": {"host_band_gap_eV": 4.57, "stable_charges": [0, -1, -2], "further_charges_may_be_stable": true, "transition_levels": [{"charges": "0/-1", "above_valence_band_eV": null, "below_conduction_band_eV": null}, {"charges": "-1/-2", "above_valence_band_eV": 1.06, "below_conduction_band_eV": 3.51}]}, "ground_state": {"method": "r²SCAN", "program": "our DFT code", "energy_above_hull_meV_per_atom": 52, "magnetic_order": "none"}, "notes_on_the_results": {"notes": ["VASP then ran HSE06 on three of the defect's structures and on the perfect cell, with the atoms held. Those are the states that were stable in r²SCAN or might become so, and the hybrid hasn't tested any other charge. The valence-band top is the perfect cell's highest level, moved by r²SCAN's step from its k-point to the true top, and the gap of 4.6 eV is HSE06's by our DFT code.", "As the Fermi level rises through the gap, the defect's charge goes from 0 to −1, then −2. (0/−1) isn't settled: at a charge of 0, a further hole may well be held like the one before it, but this method can't show by how much. (−1/−2) lies 1.06 eV above the valence-band top and 3.51 eV below the conduction-band bottom. It isn't known whether the defect can turn positive.", "Counting from the valence-band top, the study from r²SCAN's energies, in the same gap, has (0/−1) not settled; (−1/−2) at 1.58 eV. That study's energy at a charge of −1 isn't plain r²SCAN's, whose self-interaction tends to spread a carrier. The trapped hole's energy is taken from its orbital, as calculated in the same structure without that carrier.", "At a charge of −2, it has 2 Al at 1.88 to 1.94 Å and 4 Sr at 2.64 to 2.75 Å. At a charge of −1, with one unpaired electron and 81% of the atoms' spin on two O, it has 2 Al at 1.86 to 2.14 Å and 2 Sr at 2.70 to 2.73 Å.", "With self-interaction taken out, the study in r²SCAN traps a hole 1.58 eV from the valence-band top, at a charge of −1. Methods can differ by half an eV or more on such a carrier, even on one structure.", "HSE06 often makes so wide a gap too narrow, by a few tenths of an eV or, in the widest, by over 2 eV, so levels may lie further from one edge or both than is given, and one just inside the true gap may be missed."]}, "run_times": {"this_property": ["Our DFT code, r²SCAN single point (18 atoms, 36 k-points): 7 s on 4 vCPUs (AMD EPYC 9R45).", "Our DFT code, HSE06 single point (18 atoms, 32 k-points): 43 s on 16 vCPUs (Intel Xeon).", "Our DFT code, r²SCAN single point with band energies (18 atoms, 128 k-points, bands at 4 k-points): 37 s on 4 vCPUs (Intel Xeon Platinum 8259CL).", "Our DFT code, r²SCAN DFPT Γ-point phonons, permittivity and Born charges with their ground state (18 atoms, 36 k-points, further k-points of its own for the field's response): 77 s on 4 vCPUs (AMD EPYC).", "pydefect, finite-size charge corrections, 17 runs: 2 to 5 s each on 4 vCPUs, summing to 55 s.", "Its runs, timed or not, include those on the perfect crystal, and the semilocal search for the defect's structures."]}}